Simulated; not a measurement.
{"material": "ZrO2 with N on 3.12% of the anion sites and F on 3.12% of the anion sites, stress-free", "series": ["Fluorite oxides with 2 N on anion sites and 2 F on anion sites, in a cell of 32 formula units, stress-free: the host changes", "ZrO2 with n N on anion sites and n F on anion sites, in a cell of 32 formula units, stress-free: the number n changes", "ZrO2 with 2 N on anion sites and 2 X on anion sites, in a cell of 32 formula units, stress-free: the element X changes"], "method": "Plane-wave PAW DFT in our DFT code, with static nuclei, in a neutral periodic cell of 32 formula units, Zr32O60N2F2. Structures were searched with the learned potential PET-MAD, which also proposed the steps, and relaxed on r²SCAN+rVV10's forces at the k-point (¼, ¼, ¼). Values in r²SCAN, PBEsol and LDA are each relaxed again in that functional, on its own lattice, and HSE06's are single points on the r²SCAN+rVV10 structures. Energies, gaps and charges are taken on four k-points that include Γ, after a search for lower electronic states, which also tries spin in the main method, and in the others if the gap is narrow. A gap is between the last filled and the first empty level there, a defect's included. The smooth cutoff is centred at 570 eV, or 510 eV in HSE06. The cell's edges are free and its angles held. The polar phase's long axis is a, its polar and spacer layers alternate along b, and its polar axis is c. Space groups are those of the pure oxides. The starting state was tested for a plateau by relaxing its atoms further, towards 0.001 eV/Å, and then its cell if they moved, and any fall of over 0.5 meV per formula unit was kept. The reversed states and any minimum on a route weren't tested so. Coordinations are Hoppe's effective ones, with their weighted bond lengths. The dopants' and vacancies' sites aren't searched again in the reversed state, so it can differ in energy. Uniform reversal is a climbing elastic band on which the rows of anions along c are held in step, as is the ions' net shift along a and b. The atoms are otherwise free. A barrier is its top over the starting state. That top wasn't tested for a second unstable direction, so a lower way may lie beside it. The polarisation is half the charge that a reversal moves along c, by Berry phases. Those phases, and the images' and the reversed state's energies, are at (¼, ¼, ¼). The steepest slope is the field along c at which the band's own path would run downhill throughout. Nothing is relaxed in a field, so it only estimates the intrinsic coercive field. Real films switch by nuclei and moving walls, at lower fields. The free path holds no atoms, and its barrier depends on the cell's size. It was searched with PET-MAD, on which its way between the saddles rests. The other methods have only the saddle that is highest in the main one.", "known_errors": ["The checks against measurements give mean differences, for r²SCAN+rVV10 unless another method is named. Our marks were set beforehand. A value's is in brackets, and changes between compositions or stresses have to be within 50% of their size, with 80% going the right way.", "The polarisation by the tetragonal route, against spontaneous ones inferred from Y-doped HfO2 films: 12% off on 3 values (mark 20%). This met our marks.", "That polarisation, against √3 times the remanent one of (111) HfO2 films with Ce, Y or Zr: 2.1 times as large on 5 values (mark 20%); the changes are 46% off; 2 of 2 go the right way. This missed our marks. A remanent value counts only the part of a film that is polar and switches.", "The steepest slope of a uniform reversal's energy against its polarisation, on the route where it's least, against the coercive fields along c of (111) HfO2 films with Ce, Y or Zr: 7.7 times as large on 5 values (mark 50%). This missed our marks. Films switch by nuclei and moving walls.", "Barriers have no measured values. Other dopants weren't checked, nor the effects of vacancies or strain.", "VASP's r²SCAN+rVV10 differs by 4% on 22 barriers (of 74 meV per formula unit on average).", "In undoped crystals, on 24 barriers (of 106 meV per formula unit on average), the differences from the RPA are 5% for r²SCAN+rVV10, 7% for r²SCAN, 5% for PBEsol, 9% for LDA and 12% for HSE06.", "The free path is searched twice, the second time harder, and the lower sound one is kept. ", "Our DFT code warns that the Berry phases' mesh is coarse, but 2×2×4 k-points changed 15 polarisations by 0.3% at most.", "Another quasi-random arrangement of the dopants changed 48 uniform barriers by 11% on average, and 37 meV per formula unit at most."], "starting_state": {"r²SCAN+rVV10": {"a_b_c_A": [5.272, 5.069, 5.099], "volume_per_cation_site_A3": 34.06, "by_element": {"Zr": {"coordination": 6.7, "bond_A": 2.149, "bader_charge_e": 2.68}, "O": {"coordination": 3.4, "bond_A": 2.146, "bader_charge_e": -1.35}, "N": {"coordination": 3.9, "bond_A": 2.12, "bader_charge_e": -1.67}, "F": {"coordination": 3.0, "bond_A": 2.259, "bader_charge_e": -0.82}}, "mean_anion_shifts_from_fluorite_A": {"tetragonal_along_a": 0.353, "polar_along_c": 0.283, "antipolar_along_c": 0.278}}, "gap_eV": {"r²SCAN+rVV10": 4.16, "HSE06": 5.18}}, "uniform_reversal": {"by the tetragonal structure": {"motion": "The threefold oxygens go back through their fluorite sites, and the same layers end polar.", "barrier_meV_per_formula_unit": {"r²SCAN+rVV10": 45.5, "r²SCAN": 45.5, "PBEsol": 44.9, "LDA": 40.4, "HSE06": 46.1}, "polarisation_uC_per_cm2": {"r²SCAN+rVV10": 50.4, "r²SCAN": 48.7, "PBEsol": 51.2, "LDA": 52.9}, "steepest_slope_as_a_field_there_and_back_MV_per_cm": {"r²SCAN+rVV10": [11.3, 10.6], "r²SCAN": [11.2, 10.3], "PBEsol": [11.1, 10.5], "LDA": [11.1, 10.4]}, "reversed_state's_energy_meV_per_formula_unit": {"r²SCAN+rVV10": 4.7, "r²SCAN": 4.6, "PBEsol": 4.3, "LDA": 4.5}, "r²SCAN+rVV10": {"tetragonal_minimum": "yes", "anions'_mean_travel_against_the_cations_A": 0.563, "effective_charge_of_an_anion_over_that_travel_e": -1.9, "images": {"charge_switched_uC_per_cm2": [0.0, 7.0, 13.7, 20.8, 29.6, 38.0, 49.6, 62.0, 71.5, 79.7, 86.9, 93.7, 100.8], "energy_meV_per_formula_unit": [0.0, 6.8, 21.8, 37.0, 44.1, 40.8, 36.0, 41.1, 45.6, 39.8, 25.8, 11.3, 4.7], "largest_force_left_eV_per_A": 0.03}}, "top": {"r²SCAN+rVV10": {"a_b_c_A": [5.238, 5.097, 5.103], "volume_per_cation_site_A3": 34.06, "by_element": {"Zr": {"coordination": 6.4, "bond_A": 2.141, "bader_charge_e": 2.68}, "O": {"coordination": 3.2, "bond_A": 2.14, "bader_charge_e": -1.35}, "N": {"coordination": 3.8, "bond_A": 2.115, "bader_charge_e": -1.69}, "F": {"coordination": 2.9, "bond_A": 2.249, "bader_charge_e": -0.82}}, "mean_anion_shifts_from_fluorite_A": {"tetragonal_along_a": 0.296, "polar_along_c": -0.109, "antipolar_along_c": -0.083}}, "gap_eV": {"r²SCAN+rVV10": 4.23, "HSE06": 5.25}}}, "with the layers changing roles": {"motion": "The spacer layers turn polar as the polar ones turn into spacers. Halfway is the Pbcn structure, or the tetragonal one where the antipolar shift vanishes.", "barrier_meV_per_formula_unit": {"r²SCAN+rVV10": 66.6, "r²SCAN": 63.6, "PBEsol": 66.2, "HSE06": 64.6}, "polarisation_uC_per_cm2": {"r²SCAN+rVV10": 51.3, "r²SCAN": 49.1, "PBEsol": 52.0, "LDA": 54.2}, "steepest_slope_as_a_field_there_and_back_MV_per_cm": {"r²SCAN": [11.4, 5.4], "LDA": [10.9, 5.8]}, "reversed_state's_energy_meV_per_formula_unit": {"r²SCAN+rVV10": 48.3, "r²SCAN": 47.5, "PBEsol": 50.4, "LDA": 52.0}, "no_field": "In r²SCAN+rVV10 and PBEsol the band takes another way, or is too irregular for one.", "antipolar_shift_near_halfway_A": {"r²SCAN+rVV10": 0.01, "r²SCAN": 0.01, "PBEsol": 0.01, "LDA": 0.01}, "r²SCAN+rVV10": {"anions'_mean_travel_against_the_cations_A": 0.558, "effective_charge_of_an_anion_over_that_travel_e": -1.95, "images": {"charge_switched_uC_per_cm2": [0.0, -3.0, -6.1, 4.4, 12.3, 19.6, 27.2, 35.8, 45.6, 60.1, 69.6, 80.0, 83.9, 89.9, 96.1, 102.5], "energy_meV_per_formula_unit": [0.0, 1.1, 4.9, 2.9, 18.7, 35.3, 44.1, 43.2, 37.8, 42.7, 58.0, 66.6, 65.5, 59.8, 52.1, 48.3], "largest_force_left_eV_per_A": 0.07}}, "top": {"r²SCAN+rVV10": {"a_b_c_A": [5.263, 5.099, 5.109], "volume_per_cation_site_A3": 34.27, "by_element": {"Zr": {"coordination": 6.3, "bond_A": 2.138, "bader_charge_e": 2.68}, "O": {"coordination": 3.2, "bond_A": 2.138, "bader_charge_e": -1.35}, "N": {"coordination": 3.1, "bond_A": 2.066, "bader_charge_e": -1.67}, "F": {"coordination": 3.6, "bond_A": 2.324, "bader_charge_e": -0.83}}, "mean_anion_shifts_from_fluorite_A": {"tetragonal_along_a": 0.318, "polar_along_c": -0.151, "antipolar_along_c": 0.129}}, "gap_eV": {"r²SCAN+rVV10": 3.94, "HSE06": 4.91}}}, "across the cation planes": {"motion": "The threefold oxygens go on through a plane of cations, by the Pbcm structure. That moves charge the opposite way to the other two routes.", "barrier_meV_per_formula_unit": {"r²SCAN+rVV10": 132.5, "r²SCAN": 142.5, "PBEsol": 136.3, "LDA": 137.2, "HSE06": 161.3}, "polarisation_uC_per_cm2": {"r²SCAN+rVV10": 65.0, "r²SCAN": 66.0, "PBEsol": 64.7, "LDA": 64.9}, "steepest_slope_as_a_field_there_and_back_MV_per_cm": {"r²SCAN+rVV10": [14.3, 13.7], "r²SCAN": [14.9, 14.3], "PBEsol": [14.9, 14.4], "LDA": [15.4, 14.8]}, "reversed_state's_energy_meV_per_formula_unit": {"r²SCAN+rVV10": 8.6, "r²SCAN": 8.8, "PBEsol": 8.2, "LDA": 8.1}, "r²SCAN+rVV10": {"anions'_mean_travel_against_the_cations_A": 0.706, "effective_charge_of_an_anion_over_that_travel_e": -1.96, "images": {"charge_switched_uC_per_cm2": [0.0, 8.5, 19.2, 32.9, 48.6, 65.9, 81.0, 96.2, 110.1, 121.1, 129.9], "energy_meV_per_formula_unit": [0.0, 8.3, 34.5, 75.7, 115.3, 132.4, 119.2, 83.7, 43.4, 17.2, 8.6], "largest_force_left_eV_per_A": 0.03}}, "top": {"r²SCAN+rVV10": {"a_b_c_A": [5.301, 5.009, 5.03], "volume_per_cation_site_A3": 33.39, "by_element": {"Zr": {"coordination": 6.0, "bond_A": 2.126, "bader_charge_e": 2.66}, "O": {"coordination": 3.0, "bond_A": 2.112, "bader_charge_e": -1.34}, "N": {"coordination": 4.0, "bond_A": 2.107, "bader_charge_e": -1.65}, "F": {"coordination": 2.2, "bond_A": 2.201, "bader_charge_e": -0.82}}, "mean_anion_shifts_from_fluorite_A": {"tetragonal_along_a": 0.365, "polar_along_c": 0.632, "antipolar_along_c": 0.633}}, "gap_eV": {"r²SCAN+rVV10": 4.09, "HSE06": 5.05}}}}, "easiest_uniform_route": {"r²SCAN+rVV10": "by the tetragonal structure", "r²SCAN": "by the tetragonal structure", "PBEsol": "by the tetragonal structure", "LDA": "by the tetragonal structure", "HSE06": "by the tetragonal structure"}, "lowest_free_path_found": {"search": "PET-MAD relaxed 14 paths, towards 3 reversed states. The one that was kept, by its r²SCAN+rVV10 top, began as the route by the tetragonal structure, taken as a moving front. It has 2 high summits in PET-MAD, of which r²SCAN+rVV10 refined 1.", "barrier_meV_per_formula_unit": {"r²SCAN+rVV10": 42.9, "r²SCAN": 43.1, "PBEsol": 42.0, "LDA": 36.6, "HSE06": 43.7}, "note": "Its rows of oxygen are in step at its top, as at a saddle of uniform reversal, though a single atom can lead the motion there. That top is lower than the bands above found.", "r²SCAN+rVV10": {"barrier_eV_per_cell": 1.37, "rows_of_oxygen_at_the_top": {"under a fifth of the way": 0, "on their way": 8, "over four fifths of the way": 0}}, "top": {"r²SCAN+rVV10": {"a_b_c_A": [5.235, 5.097, 5.104], "volume_per_cation_site_A3": 34.05, "by_element": {"Zr": {"coordination": 6.4, "bond_A": 2.143, "bader_charge_e": 2.68}, "O": {"coordination": 3.2, "bond_A": 2.142, "bader_charge_e": -1.35}, "N": {"coordination": 3.8, "bond_A": 2.121, "bader_charge_e": -1.7}, "F": {"coordination": 2.8, "bond_A": 2.241, "bader_charge_e": -0.82}}, "mean_anion_shifts_from_fluorite_A": {"tetragonal_along_a": 0.295, "polar_along_c": -0.109, "antipolar_along_c": -0.082}}, "gap_eV": {"r²SCAN+rVV10": 4.18, "HSE06": 5.21}}}, "changes": {"from": "ZrO2, stress-free", "the barrier to uniform reversal by the tetragonal structure, in meV per formula unit": {"r²SCAN+rVV10": 3.3, "r²SCAN": 4.7, "PBEsol": 3.4, "LDA": 1.4, "HSE06": 5.0, "methods_agree_on_the_sign": "too close to tell"}, "the barrier to uniform reversal with the layers changing roles, in meV per formula unit": "Not compared, as the two cases' bands pass by different structures halfway.", "the barrier to uniform reversal across the cation planes, in meV per formula unit": {"r²SCAN+rVV10": 3.4, "r²SCAN": 0.1, "PBEsol": 1.5, "LDA": 6.5, "HSE06": -2.5, "methods_agree_on_the_sign": "no"}, "the barrier on the lowest free path found, in meV per formula unit": {"r²SCAN+rVV10": 0.7, "r²SCAN": 2.3, "PBEsol": 0.4, "LDA": -1.7, "HSE06": 2.8, "methods_agree_on_the_sign": "too close to tell"}, "the polarisation that reverses by the tetragonal structure, in μC/cm²": {"r²SCAN+rVV10": -3.3, "r²SCAN": -3.0, "PBEsol": -3.3, "LDA": -3.5, "methods_agree_on_the_sign": "yes"}, "the polarisation that reverses across the cation planes, in μC/cm²": {"r²SCAN+rVV10": -1.5, "r²SCAN": -1.8, "PBEsol": -1.5, "LDA": -1.2, "methods_agree_on_the_sign": "yes"}}, "r²SCAN+rVV10_structure_at_the_top_by_the_tetragonal_structure": {"cell_A": [[10.477, 0.0, 0.0], [0.0, 10.194, 0.0], [0.0, 0.0, 10.206]], "fractional_positions": {"Zr": "0.0012 0.0095 0.0213; 0.9933 0.0031 0.5254; 0.0092 0.2479 0.2746; 0.0054 0.2506 0.7733; 0.9949 0.5048 0.0254; 0.9961 0.4991 0.5248; 0.0096 0.7452 0.2795; 0.0025 0.7476 0.7761; 0.2515 0.0010 0.2740; 0.2570 0.0024 0.7752; 0.2476 0.2523 0.0215; 0.2455 0.2477 0.5277; 0.2560 0.5041 0.2774; 0.2604 0.5060 0.7769; 0.2447 0.7457 0.0214; 0.2455 0.7468 0.5284; 0.4929 0.0019 0.0280; 0.4913 0.0142 0.5131; 0.5068 0.2487 0.2728; 0.5069 0.2439 0.7780; 0.4870 0.5061 0.0286; 0.4962 0.5008 0.5227; 0.5049 0.7492 0.2775; 0.4971 0.7359 0.7880; 0.7492 0.0162 0.2897; 0.7586 0.0044 0.7827; 0.7444 0.2485 0.0262; 0.7367 0.2426 0.5268; 0.7561 0.5017 0.2742; 0.7561 0.4976 0.7701; 0.7384 0.7367 0.0172; 0.7483 0.7426 0.5210", "O": "0.1498 0.1223 0.1453; 0.1032 0.1145 0.3958; 0.1463 0.1162 0.6462; 0.1055 0.1235 0.8964; 0.0909 0.3657 0.1306; 0.1621 0.3602 0.3808; 0.0914 0.3598 0.6285; 0.1598 0.3672 0.8808; 0.1453 0.6212 0.1500; 0.1057 0.6152 0.3992; 0.1476 0.6181 0.6501; 0.1015 0.6231 0.8997; 0.0806 0.8702 0.1376; 0.1585 0.8605 0.3829; 0.0844 0.8613 0.6310; 0.1552 0.8698 0.8850; 0.3977 0.1326 0.1472; 0.3520 0.1295 0.3977; 0.3959 0.1349 0.6454; 0.3547 0.1309 0.8967; 0.3402 0.3887 0.1325; 0.4105 0.3873 0.3802; 0.3419 0.3885 0.6302; 0.4109 0.3790 0.8864; 0.3947 0.6318 0.1554; 0.3538 0.6312 0.4003; 0.3996 0.6324 0.6443; 0.3369 0.8873 0.1317; 0.4060 0.8860 0.3824; 0.3374 0.8858 0.6345; 0.4092 0.8891 0.8820; 0.6489 0.1137 0.1421; 0.6444 0.1101 0.6499; 0.6052 0.1123 0.8971; 0.5935 0.3617 0.1292; 0.6602 0.3740 0.3879; 0.5917 0.3636 0.6344; 0.6651 0.3539 0.8748; 0.6446 0.6156 0.1475; 0.6050 0.6230 0.3988; 0.6482 0.6225 0.6493; 0.6096 0.6104 0.9012; 0.5883 0.8584 0.1296; 0.6563 0.8674 0.3896; 0.6578 0.8555 0.8745; 0.8981 0.1267 0.1529; 0.8591 0.1377 0.4040; 0.8954 0.1270 0.6534; 0.8574 0.1317 0.9024; 0.8417 0.3887 0.1303; 0.9139 0.3917 0.3754; 0.8440 0.3829 0.6305; 0.9116 0.3878 0.8815; 0.8949 0.6416 0.1418; 0.8560 0.6333 0.3941; 0.8987 0.6301 0.6440; 0.8527 0.6297 0.8919; 0.9059 0.8885 0.3789; 0.8312 0.8841 0.6346; 0.9062 0.8841 0.8907", "N": "0.3587 0.6312 0.9005; 0.6077 0.1248 0.3957", "F": "0.5792 0.8603 0.6289; 0.8278 0.8901 0.1300"}}, "run_times": ["tighter r²SCAN+rVV10 relaxations of the phases in our DFT code, 4 runs (96 atoms): 68 to 95 s each on 8 vCPUs (AMD EPYC 9755).", "one route's r²SCAN+rVV10 relaxations and elastic bands in our DFT code, with starts and steps from PET-MAD, 3 runs (96 atoms): 594 to 1,836 s each on 8 vCPUs (AMD EPYC 9755).", "a search for paths with PET-MAD, and its r²SCAN+rVV10 saddles in our DFT code, 2 runs (96 atoms): 985 to 1,603 s each on 16 vCPUs (AMD EPYC 9755).", "r²SCAN+rVV10 single points in our DFT code, with a search for lower electronic states and Bader charges (96 atoms): 1,626 s on 8 vCPUs (AMD EPYC 9755).", "the phases, bands and saddle relaxed again in r²SCAN, in our DFT code, with steps from PET-MAD (96 atoms): 1,871 s on 8 vCPUs (AMD EPYC 9755).", "tighter r²SCAN relaxations of the phases in our DFT code (96 atoms): 199 s on 8 vCPUs (AMD EPYC 9755).", "r²SCAN single points in our DFT code, with a search for lower electronic states (96 atoms): 828 s on 8 vCPUs (AMD EPYC 9755).", "the phases, bands and saddle relaxed again in PBEsol, in our DFT code, with steps from PET-MAD (96 atoms): 1,000 s on 8 vCPUs (AMD EPYC 9755).", "tighter PBEsol relaxations of the phases in our DFT code (96 atoms): 150 s on 8 vCPUs (AMD EPYC 9755).", "PBEsol single points in our DFT code, with a search for lower electronic states (96 atoms): 153 s on 8 vCPUs (AMD EPYC 9755).", "the phases, bands and saddle relaxed again in LDA, in our DFT code, with steps from PET-MAD (96 atoms): 1,205 s on 8 vCPUs (AMD EPYC 9755).", "tighter LDA relaxations of the phases in our DFT code (96 atoms): 114 s on 8 vCPUs (AMD EPYC 9755).", "LDA single points in our DFT code, with a search for lower electronic states (96 atoms): 213 s on 8 vCPUs (AMD EPYC 9755).", "HSE06 single points in our DFT code, with a search for lower electronic states (96 atoms): 58 s on one H100.", "r²SCAN+rVV10 single points in our DFT code, with a search for lower electronic states and Berry phases (96 atoms): 2,017 s on 8 vCPUs (AMD EPYC 9755).", "r²SCAN single points in our DFT code, with a search for lower electronic states and Berry phases (96 atoms): 2,109 s on 8 vCPUs (AMD EPYC 9755).", "PBEsol single points in our DFT code, with a search for lower electronic states and Berry phases (96 atoms): 631 s on 8 vCPUs (AMD EPYC 9755).", "LDA single points in our DFT code, with a search for lower electronic states and Berry phases (96 atoms): 435 s on 8 vCPUs (AMD EPYC 9755)."]}